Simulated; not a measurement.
{"formula": "Fe3Si", "space_group": "Fm-3m", "property": "the elastic constants, and the bulk, shear and Young's moduli", "method": {"name": "small strains, starting from the crystal as relaxed in vdW-DF3-opt2", "program": "VASP 6.6.1", "run_in": "vdW-DF3-opt2", "as_run": ["VASP strained the relaxed crystal, in vdW-DF3-opt2."], "in_general": "The cell is strained slightly along each independent direction, its atoms are relaxed, and the elastic constants are read from the stresses, in the ground state's own method and magnetic order. The moduli are Hill's means for a dense polycrystal at 0 K. They say how a perfect crystal gives at first, and nothing of when it yields or breaks. Our DFT code, VASP or ABINIT gives the forces and stresses, and our own scripts fit the constants to them. Outside our DFT code they also relax the atoms, and they correct VASP's stress for its cutoff."}, "notes": ["VASP strained the relaxed crystal, in vdW-DF3-opt2."], "values": {"bulk_modulus_in_GPa": 226, "shear_modulus_in_GPa": 103, "Young's_modulus_in_GPa": 268}, "structure": {"cell": {"a": 5.564}, "sites": [["Fe", "4a", 0, 0, 0], ["Fe", "8c", 0.25, 0.25, 0.25], ["Si", "4b", 0.5, 0.5, 0.5]], "relaxed_in": "vdW-DF3-opt2", "starting_structure": "a measured one from the Crystallography Open Database"}, "notes_on_the_results": {"notes": ["Elastic constants in GPa (atoms relaxed under strains of about 2%): C₁₁ = 304, C₁₂ = 187, C₄₄ = 150.", "A polycrystal, by Hill's mean: bulk modulus 226 GPa, shear modulus 103 GPa, Young's modulus 268 GPa, Poisson's ratio 0.30."]}, "run_times": {"this_calculation": ["The learned potential PET-OMat, finite-difference Hessian to precondition DFT's relaxation, 3 runs (4 atoms): 1 to 9 s each on 4 vCPUs (AMD EPYC), summing to 19 s.", "VASP, vdW-DF3-opt2 relaxation in a fixed cell for the elastic constants, 3 runs (4 atoms, 19×19×19 k-mesh, spin-polarised): from 80 s (1 step) to 16 min (3 steps) on 16 vCPUs (AMD EPYC), summing to 28 min.", "Together these used 7.5 vCPU-hours."]}}